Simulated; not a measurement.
{"formula": "SrSn3S4", "space_group": "Pm", "property": "phonon spectrum", "method": {"name": "harmonic phonons by finite displacements in r²SCAN+rVV10", "program": "The DFT code for the forces and phonopy 4.13 for the dynamical matrices, with our own scripts for the force constants, their interpolation and the sums", "known_error": "In our tests of r²SCAN on insulators without moments, the highest optical frequency at Γ, without any longitudinal shift, was typically 1.3% from the measured one (91 crystals) and the entropy at 298 K 1.2% (62), with nine in ten within about 6 and 4%, but one soft polar mode was 30% too low. Those tests had phonopy's usual interpolation, and not this one, which hasn't been tested against measurement. It's least sure for the softest sound waves, which it can make too stiff or too soft, and so for the displacements, above all in layers, chains or molecules."}, "notes": ["The force constants are from frozen waves at 8 distinct wavevectors, on a superlattice that is at least 8 Å across.", "The LO–TO splitting is from Born charges and ε∞ found by perturbation theory with r²SCAN.", "The optical frequencies at Γ are without the shift of the longitudinal modes.", "On a superlattice under 10 Å across the displacements may be off by 5% or more, since it has few of the long waves on which they rest.", "The sums over the modes are given whether or not the crystal survives to each temperature, and leave out anharmonicity and thermal expansion.", "An instability between the calculated wavevectors could be missed, as could a weak one to a uniform strain.", "The Debye temperature is that of a Debye spectrum with the same mean frequency, and can lie far from the usual one, which rests on the sound waves.", "Wavevectors q are in the reciprocal axes of the conventional cell.", "The values leave out spin–orbit coupling."], "caution": "The crystal's structure or ground state is in some doubt; see the notes after the results.", "structure": {"cell": {"a": 4.332, "b": 4.044, "c": 11.374, "beta": 92.04}, "sites": [["Sr", "1a", 0, 0, 0], ["Sn", "1a", 0.2075, 0, 0.5103], ["Sn", "1b", 0.5227, 0.5, 0.7302], ["Sn", "1b", 0.7185, 0.5, 0.2417], ["S", "1a", 0.3308, 0, 0.2518], ["S", "1a", 0.9171, 0, 0.7372], ["S", "1b", 0.4901, 0.5, 0.956], ["S", "1b", 0.8238, 0.5, 0.4628]], "relaxed_in": "r²SCAN+rVV10", "starting_structure": "a calculated one from the Open Quantum Materials Database"}, "values": {"has_imaginary_modes": false, "highest_frequency_cm-1": 313, "optical_frequencies_at_gamma_cm-1": [45, 48, 57, 58, 70, 73, 82, 95, 123, 157, 164, 177, 200, 202, 205, 209, 216, 219, 228, 248, 306], "highest_longitudinal_frequency_at_gamma_cm-1": 313, "frequencies_at_zone_boundary_cm-1": {"q = (1/2, 0, 0)": [18, 56, 64, 66, 68, 69, 81, 90, 102, 107, 111, 151, 163, 191, 195, 212, 220, 221, 225, 227, 252, 261, 269, 298], "q = (1/2, 0, 1/2)": [21, 56, 62, 66, 68, 71, 79, 90, 102, 108, 116, 149, 157, 192, 195, 212, 220, 225, 225, 232, 251, 260, 269, 297], "q = (0, 0, 1/2)": [22, 25, 34, 36, 57, 60, 61, 70, 71, 76, 98, 123, 165, 176, 184, 202, 202, 204, 208, 217, 224, 234, 292, 311], "q = (0, 1/2, 0)": [25, 70, 71, 74, 79, 83, 88, 102, 105, 117, 126, 156, 158, 188, 200, 210, 222, 229, 232, 241, 248, 253, 260, 293], "q = (0, 1/2, 1/2)": [27, 68, 72, 74, 78, 85, 89, 103, 108, 114, 125, 151, 158, 189, 201, 210, 222, 227, 232, 241, 248, 254, 264, 292], "q = (1/2, 1/2, 0)": [41, 60, 66, 70, 73, 86, 88, 91, 93, 100, 114, 120, 154, 168, 172, 174, 190, 207, 210, 216, 219, 232, 239, 283], "q = (1/2, 1/2, 1/2)": [44, 63, 67, 76, 79, 81, 84, 89, 96, 104, 112, 119, 155, 171, 173, 173, 186, 205, 211, 217, 221, 233, 252, 279]}, "dispersion_cm-1": {"(ζ, 0, 0)": {"ζ = 0": [0, 0, 0, 45, 48, 58, 59, 70, 75, 82, 96, 124, 157, 164, 177, 202, 205, 208, 213, 218, 228, 246, 270, 309], "ζ = 1/8*": [21, 24, 31, 51, 58, 60, 60, 74, 77, 91, 96, 120, 157, 172, 184, 199, 202, 206, 215, 227, 230, 250, 270, 307], "ζ = 1/4*": [35, 43, 48, 59, 61, 64, 75, 80, 85, 97, 107, 125, 158, 189, 192, 198, 202, 213, 218, 230, 239, 256, 270, 302], "ζ = 3/8*": [28, 53, 60, 64, 65, 67, 81, 87, 97, 104, 109, 145, 159, 191, 196, 206, 214, 221, 221, 228, 248, 260, 269, 299], "ζ = 1/2": [18, 56, 64, 66, 68, 69, 81, 90, 102, 107, 111, 151, 163, 191, 195, 212, 220, 221, 225, 227, 252, 261, 269, 298]}, "(0, ζ, 0)": {"ζ = 0": [0, 0, 0, 45, 48, 57, 59, 71, 73, 82, 95, 123, 157, 176, 200, 201, 203, 209, 216, 219, 228, 248, 268, 306], "ζ = 1/8*": [23, 24, 42, 53, 59, 62, 65, 73, 82, 90, 94, 116, 154, 189, 193, 204, 209, 210, 219, 223, 232, 247, 268, 303], "ζ = 1/4*": [31, 45, 61, 67, 70, 74, 82, 83, 93, 97, 114, 122, 152, 187, 205, 208, 211, 218, 225, 227, 241, 248, 268, 297], "ζ = 3/8*": [28, 62, 68, 74, 76, 81, 89, 98, 101, 111, 122, 148, 154, 187, 202, 209, 220, 225, 229, 238, 244, 252, 264, 294], "ζ = 1/2": [25, 70, 71, 74, 79, 83, 88, 102, 105, 117, 126, 156, 158, 188, 200, 210, 222, 229, 232, 241, 248, 253, 260, 293]}, "(0, 0, ζ)": {"ζ = 0": [0, 0, 0, 45, 48, 58, 63, 70, 79, 82, 97, 124, 164, 177, 184, 201, 202, 205, 209, 218, 224, 232, 293, 311], "ζ = 1/8*": [7, 8, 15, 44, 47, 58, 64, 70, 79, 81, 97, 124, 164, 177, 184, 201, 202, 204, 209, 218, 224, 232, 292, 311], "ζ = 1/4*": [14, 15, 30, 41, 44, 60, 67, 70, 76, 79, 97, 123, 164, 177, 184, 201, 202, 204, 208, 217, 224, 233, 292, 311], "ζ = 3/8*": [20, 21, 36, 37, 47, 61, 68, 70, 70, 77, 98, 123, 165, 176, 184, 202, 202, 204, 208, 217, 224, 234, 292, 311], "ζ = 1/2": [22, 25, 34, 36, 57, 60, 61, 70, 71, 76, 98, 123, 165, 176, 184, 202, 202, 204, 208, 217, 224, 234, 292, 311]}}, "density_of_states": {"bin_width_cm-1": 20, "percent_of_modes": [0, 4, 5, 15, 12, 9, 3, 5, 1, 8, 14, 10, 6, 2, 4, 1]}, "mean_frequency_cm-1": 151, "mean_frequency_by_element_cm-1": {"Sr": 112, "Sn": 94, "S": 202}, "debye_temperature_of_the_mean_frequency_K": 289, "widest_gap_cm-1": 0, "zero_point_energy_meV_per_atom": 28.0, "vibrational_free_energy_meV_per_atom": {"50 K": 27, "100 K": 22, "200 K": -1, "298 K": -35, "600 K": -182, "1000 K": -436}, "vibrational_entropy_J_per_K_mol_atoms": {"50 K": 5.6, "100 K": 14.6, "200 K": 28.4, "298 K": 37.6, "600 K": 54.5, "1000 K": 67.2}, "isochoric_heat_capacity_J_per_K_mol_atoms": {"50 K": 9.2, "100 K": 16.9, "200 K": 22.2, "298 K": 23.6, "600 K": 24.6, "1000 K": 24.8}, "isochoric_specific_heat_at_298_K_J_per_g_K": 0.331, "mean_on_site_force_constant_N_per_m": {"Sr": 73, "Sn": 86, "S": 84}, "rms_displacement_along_one_axis_at_298_K_Å": {"Sr": 0.103, "Sn": 0.127, "S": 0.108}, "rms_displacement_along_one_axis_at_0_K_Å": {"Sr": 0.045, "Sn": 0.045, "S": 0.056}, "rms_displacement_by_axis_at_298_K_Å": {"Sr": {"a": 0.099, "b": 0.093, "c": 0.116}, "Sn": {"a": 0.126, "b": 0.112, "c": 0.142}, "S": {"a": 0.115, "b": 0.1, "c": 0.108}}}, "ground_state": {"method": "r²SCAN+rVV10", "program": "dft", "energy_above_hull_meV_per_atom": 32, "magnetic_order": "none"}, "notes_on_the_results": {"notes": ["For the interpolation, each force constant, apart from the dipoles' part, which is summed by Ewald's method, is shared among its pair's periodic images, with weights that fall as the seventh power of their distance, and the shares are then adjusted to meet Born and Huang's conditions of rotational invariance and zero stress. That leaves the modes at the superlattice's own wavevectors as they were calculated.", "The zone's boundary is listed only where a wave doubles the cell. The softest mode there has 95% of its kinetic energy on Sn. Sn moves furthest.", "The spectrum has no gap wider than 6 cm⁻¹.", "The dispersion's lines are in the reciprocal axes of the conventional cell, and run from Γ up to the wave that doubles the primitive cell. A point with * is interpolated, which is least sure for the lowest branches, and can make a real mode imaginary, or an imaginary one real. At ζ = 0 the longitudinal modes have their shift for that direction. On a superlattice under 10 Å across, a low mode with * can be off by half or more, as one was in our test of HfVGe.", "The remaining notes are on the crystal's structure and ground state.", "At its size, the gap in r²SCAN+rVV10 is typically 20 to 40% too narrow, by our tests, and can be under half the real one."]}, "run_times": {"this_property": ["r²SCAN+rVV10 single point, 33 runs (8 atoms, 128 k-points): 19 to 25 s each on 4 vCPUs (AMD EPYC), summing to 12 min.", "r²SCAN+rVV10 single point, 96 runs (16 atoms, 64 k-points): 9 to 27 s each on 16 vCPUs (AMD EPYC), summing to 20 min.", "r²SCAN DFPT permittivity and Born charges with their ground state (8 atoms, 120 k-points, 360-point k-mesh for the density and further k-points of its own for the field's response): 6 s on one H100 GPU.", "phonopy, phonon spectrum and thermal properties from given force constants (8 atoms): 2 s on 4 vCPUs (AMD EPYC).", "phonopy, phonon spectrum and thermal properties from given force constants (8 atoms): 7 s on 1 vCPU (Intel Xeon).", "phonopy, phonon density of states from given force constants (8 atoms): 2 s on 1 vCPU (Intel Xeon).", "phonopy, phonon dispersion from given force constants (8 atoms): 1 s on 1 vCPU (Intel Xeon).", "Together these used 6.2 vCPU-hours and 6 s of an H100."]}}